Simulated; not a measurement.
{"formula": "Lu5Rh3", "space_group": "P6_3/mcm", "property": "relaxed structure and formation energy", "method": {"name": "r²SCAN", "program": "dft", "known_error": "On alloys and other crystals with few anions or none in our tests, it missed measured formation enthalpies by 0.05 eV per atom and volumes by 1.5% on average. Its competing phases and elements may have used any of our builds. Put on one zero, their energies agreed within 0.13 meV per atom in nine of ten, but about one magnetic run in fifty ended in another state."}, "notes": ["A learned potential took the relaxation's first steps, and DFT finished it. No distortion of lower symmetry was looked for, except any that an order of spins or orbitals brings, so the crystal may be unstable against one.", "The hull is built from a list of measured and predicted phases of these elements, in the same method. Most of those were relaxed by a learned potential and then loosely by DFT, which in a few left the potential's cell as it was.", "In our tests the cohesive energies of 22 transition metals missed by 0.4 eV per atom on average, and a compound carries its elements' errors in proportion.", "The states at the Fermi level are averaged over about 0.1 eV.", "A label such as Lu1 counts that element's sites, in the structure's order.", "The formation energy is relative to hcp Lu (ferromagnetic in r²SCAN, unlike the real metal; the moments lower that metal by about 25 meV per Lu atom) and fcc Rh.", "A real form can lie above another if it is made at high pressure or temperature. DFT can also misrank two forms, as r²SCAN puts rutile above anatase, and hcp Co above bcc."], "caution": "Some of these results are doubtful; see the notes after them.", "values": {"formation_energy_eV_per_atom": -0.79, "energy_above_hull_meV_per_atom": 26, "cohesive_energy_eV_per_atom": 5.54, "band_gap_eV": 0.0, "states_at_fermi_level_per_eV_per_atom": 0.6, "unenhanced_sommerfeld_coefficient_mJ_per_K2_per_mol_of_atoms": 1.41, "density_g_per_cm3": 11.43, "volume_Å3_per_atom": 21.49, "magnetic_order": "ferromagnetic", "kind_of_order_is_decided_in_this_method": false, "net_moment_μB_per_formula_unit": 0.56, "dimensions_of_bonding": 3, "is_polar": false, "nearest_neighbours_Å": {"Lu–Rh": 2.82}, "neighbours": {"Lu1": "6 Rh at 2.90 Å and 8 Lu (2 at 3.04 and 6 at 3.43 Å)", "Lu2": "5 Rh (2 at 2.82, 1 at 2.83 and 2 at 3.26 Å) and 10 Lu (4 at 3.43, 2 at 3.53 and 4 at 3.66 Å)", "Rh": "9 Lu (7 at 2.82 to 2.90 and 2 at 3.26 Å)"}, "shortest_distances_of_other_pairs_Å": {"Rh–Rh": 3.46}, "lowest_mixture_of_other_formulas": [{"formula": "Lu5Rh2", "space_group": "C2/c", "share_of_atoms": 0.583, "formation_energy_eV_per_atom": -0.639, "structure_is_by_analogy": true}, {"formula": "LuRh", "space_group": "Pm-3m", "share_of_atoms": 0.417, "formation_energy_eV_per_atom": -1.018, "structure_is_from": "the Materials Project"}], "energy_above_that_mixture_meV_per_atom": 7}, "structure": {"cell": {"a": 8.081, "c": 6.078}, "sites": [["Lu", "4d", "1/3", "2/3", 0], ["Lu", "6g", 0.2518, 0, 0.25], ["Rh", "6g", 0.6018, 0, 0.25]], "relaxed_in": "r²SCAN", "before_relaxation": {"source": "a calculated one from the Materials Project", "space_group": "P6_3/mcm", "cell": {"a": 8.071, "c": 6.088}, "sites": [["Lu", "4d", "1/3", "2/3", 0], ["Lu", "6g", 0.2565, 0, 0.25], ["Rh", "6g", 0.6064, 0, 0.25]]}}, "notes_on_the_results": {"notes": ["The crystal lies 26 meV per atom above another structure of this formula, one built by analogy in space group P4/ncc. That structure has a formation energy of −0.817 eV per atom and 21.8 Å³ per atom, and is listed with 32 atoms in its primitive cell. On its own mesh of k-points, that structure's gap is zero in r²SCAN.", "The relaxed crystal is itself among the listed phases, one from the Materials Project, and the Materials Project or the COD lists a sample in its space group.", "The magnetic order is undecided, since the lowest states are too close to rank with confidence. DFT often gives a metal weak moments that the real one lacks, so this one's may not be real."]}, "run_times": {"relaxation_and_ground_state": ["r²SCAN single point, 7 runs (16 atoms): from 31 s (288 k-points) to 61 s (36 k-points, spin-polarised) on 4 vCPUs, summing to 4.9 min.", "r²SCAN single point, 7 runs (spin-polarised): from 23 s (16 atoms, 6×6×6 k-mesh, light settings) to 5.5 min (32 atoms, 108 k-points, light settings) on 16 vCPUs (AMD EPYC), summing to 10 min.", "r²SCAN relaxation, 3 runs (16 atoms): from 20 s (150 k-points, 5 steps) to 42 s (150 k-points, spin-polarised, 6 steps) on 16 vCPUs (AMD EPYC), summing to 87 s.", "r²SCAN single point with band energies (16 atoms, 288 k-points, bands at 78 k-points, spin-polarised): 56 s on 16 vCPUs (AMD EPYC).", "Together these used 3.7 vCPU-hours."]}}